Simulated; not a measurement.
{"formula": "Cu2ZnGeSe2S2", "space_group": "Fmm2", "property": "infrared spectrum", "method": {"name": "r²SCAN, from the harmonic vibrations at Γ and the Born charges", "program": "dft", "known_error": "In our tests of r²SCAN on 200 measured infrared and Raman lines of 41 crystals, half of the frequencies were within 1.6% and nine in ten within 7%, soft ones worst, but no intensity was compared with a measurement."}, "notes": ["By symmetry, the optical modes are 3A2, seen in Raman spectra alone; and 6A1 + 6B1 + 6B2, seen in both Raman and infrared spectra.", "Only a few kinds of bond are examined in naming a mode's motion, so it may also stretch others.", "The lines are at their harmonic, transverse frequencies. Stability away from Γ wasn't calculated. Intensities are areas, averaged over directions and for a mole of the formula as it's written. A relative one has the largest as 100, and is null where symmetry forbids the line. Brackets give the direction of the field that is absorbed. Only the main shares of the kinetic energy are given.", "The remaining notes are on the crystal's structure and ground state.", "r²SCAN puts Cu's and Ag's filled d levels too high, so such a compound's gap is typically 0.6 to 1.1 eV too narrow, and can close."], "structure": {"cell": {"a": 7.619, "b": 7.723, "c": 10.919}, "sites": [["Cu", "8b", 0.25, 0.25, 0], ["Zn", "4a", 0, 0, 0.2289], ["Ge", "4a", 0, 0, 0.7338], ["Se", "8c", 0, 0.2466, 0.8647], ["S", "8d", 0.2404, 0, 0.6087]], "relaxed_in": "r²SCAN", "starting_structure": "a calculated one from the Materials Project"}, "values": {"infrared_active_lines": 18, "strongest_line_cm-1": 272, "its_intensity_km_per_mol": 352, "total_intensity_km_per_mol": 1483, "highest_polar_longitudinal_frequency_cm-1": 351, "lines": [{"frequency_cm-1": 70, "symmetry": "B1 (∥ a)", "relative_intensity": 0, "raman_active": true, "kinetic_energy": "Zn 34%, Cu 29%"}, {"frequency_cm-1": 72, "symmetry": "B2 (∥ b)", "relative_intensity": 2, "raman_active": true, "kinetic_energy": "Cu 48%, Zn 23%, Se 19%"}, {"frequency_cm-1": 80, "symmetry": "A2", "relative_intensity": null, "raman_active": true, "kinetic_energy": "Cu 80%, Se 16%"}, {"frequency_cm-1": 98, "symmetry": "B2 (∥ b)", "relative_intensity": 0, "raman_active": true, "kinetic_energy": "Cu 56%, Se 27%"}, {"frequency_cm-1": 100, "symmetry": "A1 (∥ c)", "relative_intensity": 0, "raman_active": true, "kinetic_energy": "Zn 49%, Ge 24%, Se 22%"}, {"frequency_cm-1": 112, "symmetry": "B1 (∥ a)", "relative_intensity": 2, "raman_active": true, "kinetic_energy": "Cu 64%, Ge 15%"}, {"frequency_cm-1": 158, "symmetry": "B2 (∥ b)", "relative_intensity": 4, "raman_active": true, "kinetic_energy": "Cu 43%, Zn 27%, Se 22%"}, {"frequency_cm-1": 159, "symmetry": "A1 (∥ c)", "relative_intensity": 5, "raman_active": true, "kinetic_energy": "Cu 72%, Se 17%"}, {"frequency_cm-1": 171, "symmetry": "B1 (∥ a)", "relative_intensity": 14, "raman_active": true, "kinetic_energy": "Cu 42%, Zn 30%, Ge 15%"}, {"frequency_cm-1": 183, "symmetry": "B1 (∥ a)", "relative_intensity": 10, "raman_active": true, "kinetic_energy": "Se 46%, Cu 34%"}, {"frequency_cm-1": 196, "symmetry": "A2", "relative_intensity": null, "raman_active": true, "kinetic_energy": "Se 83%"}, {"frequency_cm-1": 202, "symmetry": "B2 (∥ b)", "relative_intensity": 43, "raman_active": true, "kinetic_energy": "Se 58%, Zn 36%"}, {"frequency_cm-1": 209, "symmetry": "A1 (∥ c)", "relative_intensity": 3, "raman_active": true, "kinetic_energy": "Se 76%, Zn 20%"}, {"frequency_cm-1": 241, "symmetry": "A1 (∥ c)", "relative_intensity": 8, "raman_active": true, "kinetic_energy": "Se 51%, Ge 27%, S 18%"}, {"frequency_cm-1": 262, "symmetry": "B2 (∥ b)", "relative_intensity": 61, "raman_active": true, "kinetic_energy": "Ge 58%, Se 33%"}, {"frequency_cm-1": 272, "symmetry": "B1 (∥ a)", "relative_intensity": 100, "raman_active": true, "kinetic_energy": "S 80%"}, {"frequency_cm-1": 274, "symmetry": "B2 (∥ b)", "relative_intensity": 4, "raman_active": true, "kinetic_energy": "S 70%, Cu 19%", "motion": "stretches Cu–S"}, {"frequency_cm-1": 294, "symmetry": "A1 (∥ c)", "relative_intensity": 30, "raman_active": true, "kinetic_energy": "S 85%"}, {"frequency_cm-1": 313, "symmetry": "A2", "relative_intensity": null, "raman_active": true, "kinetic_energy": "S 93%", "motion": "stretches Cu–S"}, {"frequency_cm-1": 332, "symmetry": "B1 (∥ a)", "relative_intensity": 75, "raman_active": true, "kinetic_energy": "S 74%, Ge 25%", "motion": "stretches Ge–S"}, {"frequency_cm-1": 337, "symmetry": "A1 (∥ c)", "relative_intensity": 60, "raman_active": true, "kinetic_energy": "S 74%, Ge 24%", "motion": "stretches Ge–S"}]}, "ground_state": {"method": "r²SCAN", "program": "dft", "energy_above_hull_meV_per_atom": 16, "magnetic_order": "none"}, "notes_on_the_results": {"notes": ["The Born charges, as means over directions and each element's atoms, are 0.80 for Cu, 2.17 for Zn, 2.79 for Ge, −1.48 for Se and −1.81 for S. A line's dipole needn't follow from the mean Born charges, since their principal values run from 1.64 to 2.44 for Zn, from −2.25 to −0.84 for Se and from −2.78 to −1.05 for S.", "The remaining notes are on the crystal's structure and ground state.", "Another structure of this formula, one from the Materials Project in space group Pmn2_1, lies 9 meV per atom below the crystal."]}, "run_times": {"this_property": ["r²SCAN DFPT Γ-point phonons, permittivity and Born charges with their ground state (8 atoms, 245 k-points, further k-points of its own for the field's response): 1.8 min on 16 vCPUs (AMD EPYC)."]}}